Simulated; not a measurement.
{"formula": "BaCaFe4O8", "space_group": "P-31m", "property": "lattice thermal conductivity", "of": {"temperature_K": 300}, "method": {"name": "the phonons' Boltzmann equation with three-phonon, four-phonon and isotope scattering but none by spins, and wave-like tunnelling between branches, on forces from r²SCAN+U", "program": "The DFT code, phono3py 4.13 and FourPhonon 1.3, with our own scripts for the force constants", "known_error": "In our test of r²SCAN near 300 K on 44 crystals that are bonded in three dimensions, it lay typically 13% above single crystals' measured values and 50% above polycrystals', and one in ten was off by a factor of 2. None of those was a metal or a magnet, or held hydrogen."}, "notes": ["The conductivity is a mean over directions, for the perfect lattice as it is at 0 K, whether or not that survives to this temperature.", "The force constants were fitted to the forces in 86 randomly displaced supercells, with Born charges found by perturbation theory with PBEsol+U, on the crystal as relaxed in that, with a U of 3.5 eV on Fe.", "The forces are those of the antiferromagnetic state that was calculated, at 0 K. Heat that the spins carry is left out, and so is their scattering of phonons. That scattering would lower the lattice's part, above all where the spins are disordered. In our test at 300 K, MnF₂, MnO and MnTe, and NiO and Fe₂O₃ with a U, came out at 0.7 to 1.4 times their measured conductivities, but Cr₂O₃ at 3.4 times.", "The strongest bonds set the cubic forces' share, which says little of a loosely held atom.", "The carriers' medians are weighted by the heat that each mode carries, and that of the free path needn't be the product of the other two. These medians follow whichever modes still carry the heat, so more scattering can raise them.", "Branches are counted from the lowest at each wavevector.", "The phonons' mesh has 567 wavevectors, and a listed mode's share of the heat is that of all its equivalent wavevectors together. The modes nearest Γ also stand for the longer waves that the mesh misses, so their shares, and those of the lowest frequencies, depend on the mesh. The four-phonon rates are sampled at random, so the lifetime and share of a mode that is scattered mostly that way can be far off.", "Tunnelling between branches is in the conductivity, and is left out of the shares of the heat and of the medians.", "The grains' walls are taken to scatter every phonon.", "An element's sites are numbered in the order in which the structure lists them.", "The heat capacity and the diffusivity too are the vibrations' alone.", "Wavevectors q are in the reciprocal axes of the conventional cell.", "The remaining notes are on the crystal's structure and ground state.", "In our tests on oxides, the gap in r²SCAN with a U missed measured ones by 0.5 eV on average, and was about as often too wide as too narrow.", "r²SCAN+U can choose the wrong magnetic order, or give one to a crystal that really has none."], "values": {"conductivity_W_per_m_K": 2.6, "conductivity_by_axis_W_per_m_K": {"a": 2.6, "b": 2.6, "c": 2.7}, "isotopically_pure_conductivity_W_per_m_K": 2.6, "conductivity_in_100_nm_grains_W_per_m_K": 2.1, "frequency_below_which_heat_is_carried_in_100_nm_grains_cm-1": {"50%": 114, "90%": 275}, "percent_of_heat_by_the_lowest_three_branches_in_100_nm_grains": 43, "lattice_thermal_diffusivity_mm2_per_s": 1.1, "isochoric_heat_capacity_MJ_per_m3_K": 2.33, "heat_carriers": {"median_free_path_nm": 12, "median_speed_km_per_s": 2.6, "median_lifetime_ps": 4.8, "percent_of_heat_capacity_that_carries_half_the_heat": 0.83}, "frequency_below_which_heat_is_carried_cm-1": {"50%": 54, "90%": 256}, "percent_of_heat_by_frequency_cm-1": {"0 to 50": 46, "50 to 100": 14, "100 to 150": 9, "150 to 200": 10, "200 to 250": 10, "250 to 300": 5, "300 to 350": 1, "over 350": 5}, "percent_of_heat_by_branch": {"1": 13, "2": 23, "3": 21, "4": 2, "5": 2, "6": 1, "7 to 42": 39}, "modes_that_carry_the_most_heat": [{"branch": 3, "at": "q = (1/9, 0, 0)", "equivalent_wavevectors": 6, "frequency_cm-1": 46, "speed_km_per_s": 5.3, "lifetime_ps": 18, "percent_of_heat": 10.2}, {"branch": 2, "at": "q = (1/9, 0, 1/7)", "equivalent_wavevectors": 12, "frequency_cm-1": 31, "speed_km_per_s": 2.9, "lifetime_ps": 24, "percent_of_heat": 6.5}, {"branch": 3, "at": "q = (0, 0, 1/7)", "equivalent_wavevectors": 2, "frequency_cm-1": 34, "speed_km_per_s": 5.3, "lifetime_ps": 35, "percent_of_heat": 5.3}, {"branch": 2, "at": "q = (1/9, 0, 0)", "equivalent_wavevectors": 6, "frequency_cm-1": 25, "speed_km_per_s": 3.1, "lifetime_ps": 25, "percent_of_heat": 4.8}, {"branch": 1, "at": "q = (1/9, 0, 1/7)", "equivalent_wavevectors": 12, "frequency_cm-1": 29, "speed_km_per_s": 2.7, "lifetime_ps": 16, "percent_of_heat": 3.6}, {"branch": 3, "at": "q = (1/9, 0, 1/7)", "equivalent_wavevectors": 12, "frequency_cm-1": 54, "speed_km_per_s": 4.0, "lifetime_ps": 6.9, "percent_of_heat": 3.6}, {"branch": 1, "at": "q = (1/9, 0, 0)", "equivalent_wavevectors": 6, "frequency_cm-1": 22, "speed_km_per_s": 2.7, "lifetime_ps": 19, "percent_of_heat": 2.8}, {"branch": 1, "at": "q = (0, 0, 1/7)", "equivalent_wavevectors": 2, "frequency_cm-1": 19, "speed_km_per_s": 3.0, "lifetime_ps": 40, "percent_of_heat": 1.9}], "heat_capacity_weighted_anharmonic_linewidth_percent_of_frequency": 3.7, "cubic_forces_at_classical_thermal_displacements_percent_of_harmonic": 19, "four_phonon_percent_of_heat_carrying_phonons_scattering": 16, "tunnelling_percent_of_conductivity": 18}, "structure": {"cell": {"a": 5.421, "c": 7.698}, "sites": [["Ba", "1a", 0, 0, 0], ["Ca", "1b", 0, 0, 0.5], ["Fe", "4h", "1/3", "2/3", 0.2402], ["O", "2c", "1/3", "2/3", 0], ["O", "6k", 0.3319, 0, 0.3029]], "relaxed_in": "r²SCAN+U (U = 2.5 eV on Fe)", "starting_structure": "a measured one from the Crystallography Open Database"}, "ground_state": {"method": "r²SCAN+U", "program": "dft", "energy_above_hull_meV_per_atom": 0, "magnetic_order": "antiferromagnetic"}, "notes_on_the_results": {"notes": ["The conductivity would be 20% higher without four-phonon scattering, and unchanged in the relaxation-time approximation.", "Our own correction for the longest sound waves, which phono3py's mesh samples poorly, gives 13% of the conductivity.", "Tunnelling isn't calculated again for the mean values without four-phonon scattering, with one isotope of each element and in grains, but is held at 0.47 W/(m K).", "By the fitted force constants, the lowest optical mode at Γ is 65 cm⁻¹, moving the atoms mostly perpendicular to c, with 64% of its kinetic energy on Ba and 25% on O (22% on O1); and the lowest mode of the waves that double the cell, at A, is 45 cm⁻¹, moving the atoms mostly perpendicular to c, with 76% of its kinetic energy on Ba and 17% on Fe.", "A separate calculation of its harmonic spectrum, by frozen waves, found no imaginary mode at its own wavevectors."]}, "run_times": {"this_property": ["Drawing of randomly displaced supercells: 3 s on 4 vCPUs (AMD EPYC).", "r²SCAN+U single point, 90 runs (spin-polarised): from 11 s (42 atoms, 6 k-points) to 35 s (70 atoms, 6 k-points) on 16 vCPUs (AMD EPYC), summing to 32 min.", "PBEsol+U single point, 2 runs (14 atoms, spin-polarised): 13 s (48 k-points) and 27 s (245 k-points) on 4 vCPUs (AMD EPYC).", "PBEsol+U relaxation (14 atoms, 48 k-points, spin-polarised, 5 steps): 18 s on 4 vCPUs (AMD EPYC).", "PBEsol+U single point with band energies, 3 runs (14 atoms, 245 k-points, spin-polarised): from 10 s (bands at 19 k-points) to 13 s (bands at 77 k-points) on 16 vCPUs (AMD EPYC), summing to 36 s.", "PBEsol+U DFPT permittivity and Born charges with their ground state (14 atoms, 81 k-points, spin-polarised): 96 s on 16 vCPUs (AMD EPYC).", "phono3py and FourPhonon, phonon Boltzmann transport with three-phonon scattering and randomly sampled four-phonon processes, after a fit of force constants to given forces (14 atoms, 567 three-phonon q-points): 3.0 min on 16 vCPUs (Intel Xeon).", "Together these used 10 vCPU-hours."]}}